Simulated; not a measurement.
{"formula": "Zr4Ir7Ga6", "space_group": "Im-3m", "property": "orbital make-up of the electronic states", "method": {"name": "r²SCAN, with Löwdin's projections of the states", "program": "our DFT code", "known_error": "In our tests on 61 crystals, our DFT code and VASP agreed within 0.05 eV on a centre and 1 point on a share nine times in ten, but another choice of orbitals often changes a share by 10 to 60% of itself, and typically moves a centre by 0.1 eV, or by 0.3 for an early metal's d and 0.7 for a metal's p."}, "notes": ["Our DFT code projects the states on free atoms' orbitals, made orthogonal by Löwdin's method, and our own script averages over energy, so counts and shares are approximate.", "A shell's centre is the mean energy of the middle 80% of its filled states, over all its element's atoms, and its marks are the means around their 10% and 90% points. Its count includes its share of the bonds, so a formally empty shell has one too.", "Energies are from the Fermi level, and states are counted down to −12 eV, or −17 for Zr 4d, Ga 4s and Ga 4p. A shell may have gaps between its marks, so its centre is a mean and needn't be a level. Weight in a distant band can pull a mark far out, and the centre too.", "Densities of states are of both spins, and are converged to about 5%, except beside narrow peaks and in dips. Those at the Fermi level are averaged over about 0.1 eV, so beside a steep edge they take in its tail.", "The rest of the states lies in shells that aren't named, such as most elements' outer s, or in no orbital, as between the atoms. Most metals' empty p shells aren't projected on, so their neighbours' counts and shares take in part of that weight.", "These states are calculated without spin–orbit coupling, which would split Ir 5d."], "caution": "The crystal's structure or ground state is in some doubt; see the notes after the results.", "structure": {"cell": {"a": 8.179}, "sites": [["Zr", "8c", 0.25, 0.25, 0.25], ["Ir", "2a", 0, 0, 0], ["Ir", "12d", 0.25, 0, 0.5], ["Ga", "12e", 0.3078, 0, 0]], "relaxed_in": "r²SCAN", "starting_structure": "a calculated one from the Alexandria database"}, "values": {"filled_shells": {"Zr 4d": {"electrons_per_atom": 2.9, "centre_eV": -2.96, "lower_mark_eV": -6.3, "upper_mark_eV": -0.5}, "Ir 5d": {"electrons_per_atom": 7.9, "centre_eV": -3.04, "lower_mark_eV": -5.2, "upper_mark_eV": -1.0}, "Ga 4s": {"electrons_per_atom": 1.1, "centre_eV": -7.2, "lower_mark_eV": -9.4, "upper_mark_eV": -2.5}, "Ga 4p": {"electrons_per_atom": 2.4, "centre_eV": -3.38, "lower_mark_eV": -6.9, "upper_mark_eV": -0.6}}, "states_at_the_fermi_level_per_eV_per_atom": 0.81, "mean_states_per_eV_per_atom_in_ranges_from_the_fermi_level": {"−1.5 to 0 eV": 0.71, "−0.3 to 0 eV": 0.58, "0 to 0.3 eV": 0.7, "0 to 1.5 eV": 0.36}, "shares_at_the_fermi_level_percent": {"Ir 5d": 50, "Zr 4d": 24, "Ga 4p": 16, "Ga 4s": 1, "the rest": 9}, "states_at_the_fermi_level_per_eV_per_atom_of_its_element": {"Zr 4d": 0.83, "Ir 5d": 0.99, "Ga 4s": 0.013, "Ga 4p": 0.36}}, "ground_state": {"method": "r²SCAN", "program": "our DFT code", "energy_above_hull_meV_per_atom": 5, "magnetic_order": "ferromagnetic", "kind_of_order_is_decided_in_this_method": false}, "notes_on_the_results": {"notes": ["Within 1.5 eV of the Fermi level the density of states, per eV and atom and averaged over about 0.1 eV, is highest (1.17) at −1.10 eV. It stays above half of that from −1.98 to −0.63 eV, which reaches beyond those 1.5 eV. Unaveraged, it is under 0.002, as in a gap or a very light band, from about +0.47 to +0.72 eV.", "The remaining notes are on the crystal's structure and ground state.", "The magnetic order is undecided, since the lowest states are too close to rank with confidence. DFT often gives a metal weak moments that the real one lacks, so this one's may not be real.", "The moments vanish in a run with spin–orbit coupling, so the magnetic order that is given may exist only without it."]}, "run_times": {"this_property": ["Our DFT code, r²SCAN single point with density of states (17 atoms, 6×6×6 k-mesh, 12×12×12 k-mesh for the density of states, spin-polarised): 51 s on 16 vCPUs (AMD EPYC)."]}}